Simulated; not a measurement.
{"formula": "LiLa3B2O8", "space_group": "P-3m1", "property": "relaxed structure and formation energy", "method": {"name": "r²SCAN", "program": "dft", "known_error": "On oxides and halides in our tests, it missed measured formation enthalpies by 0.07 eV per atom and volumes by 1% on average. Its competing phases and elements may have used any of our builds. Put on one zero, their energies agreed within 0.13 meV per atom in nine of ten, but about one magnetic run in fifty ended in another state."}, "notes": ["A learned potential took the relaxation's first steps, and DFT finished it. No distortion of lower symmetry was looked for, except any that an order of spins or orbitals brings, so the crystal may be unstable against one.", "The hull is built from a list of measured and predicted phases of these elements, in the same method. Most of those were relaxed by a learned potential and then loosely by DFT, which in a few left the potential's cell as it was.", "A label such as La1 counts that element's sites, in the structure's order.", "Our list of phases has no other structure of this formula, so none was compared.", "The gap in r²SCAN is typically 20 to 30% too narrow, by our tests."], "structure": {"cell": {"a": 5.194, "c": 6.61}, "sites": [["Li", "1a", 0, 0, 0], ["La", "1b", 0, 0, 0.5], ["La", "2d", "1/3", "2/3", 0.1574], ["B", "2d", "1/3", "2/3", 0.7172], ["O", "2d", "1/3", "2/3", 0.4984], ["O", "6i", 0.1794, 0.8206, 0.8027]], "relaxed_in": "r²SCAN", "before_relaxation": {"source": "a calculated one from the Alexandria database", "space_group": "P-3m1", "cell": {"a": 5.23, "c": 6.632}, "sites": [["Li", "1a", 0, 0, 0], ["La", "1b", 0, 0, 0.5], ["La", "2d", "1/3", "2/3", 0.1581], ["B", "2d", "1/3", "2/3", 0.7166], ["O", "2d", "1/3", "2/3", 0.4966], ["O", "6i", 0.1793, 0.8207, 0.8016]]}}, "values": {"formation_energy_eV_per_atom": -3.263, "energy_above_hull_meV_per_atom": 12, "cohesive_energy_eV_per_atom": 6.73, "band_gap_eV": 4.72, "gap_is_direct": false, "least_direct_gap_eV": 4.79, "density_g_per_cm3": 6.16, "volume_Å3_per_atom": 11.03, "magnetic_order": "none", "dimensions_of_bonding": 3, "is_polar": false, "nearest_neighbours_Å": {"B–O": 1.45, "Li–O": 2.07, "La–O": 2.25}, "neighbours": {"Li": "6 O at 2.07 Å [LiO₆ octahedron, angles 85 to 95°]", "La1": "12 O (6 at 2.57 and 6 at 3.00 Å)", "La2": "10 O (1 at 2.25, 6 at 2.61 and 3 at 2.72 Å)", "B": "4 O (1 at 1.45 and 3 at 1.50 Å)", "O1": "1 B at 1.45 Å and 4 La (1 at 2.25 and 3 at 3.00 Å)", "O2": "1 B at 1.50 Å, 1 Li at 2.07 Å and 4 La (1 at 2.57, 2 at 2.61 and 1 at 2.72 Å)"}, "shortest_distances_of_other_pairs_Å": {"La–B": 2.91, "Li–La": 3.17, "La–La": 3.65}, "lowest_mixture_of_other_formulas": [{"formula": "La26O27(BO3)8", "space_group": "P1", "share_of_atoms": 0.45, "formation_energy_eV_per_atom": -3.533, "structure_is_from": "the Materials Project"}, {"formula": "LaBO3", "space_group": "Pnma", "share_of_atoms": 0.384, "formation_energy_eV_per_atom": -3.343, "structure_is_from": "the Materials Project"}, {"formula": "Li3BO3", "space_group": "P2_1/c", "share_of_atoms": 0.167, "formation_energy_eV_per_atom": -2.42, "structure_is_from": "the Materials Project"}], "energy_above_that_mixture_meV_per_atom": 12}, "notes_on_the_results": {"notes": ["Through its 6 O, Li shares faces with 8 La, and corners with 6 B. Through its 12 O, La1 shares faces with 2 Li and 6 La, edges with 6 La and 6 B, and corners with 6 La. Through its 10 O, La2 shares faces with 3 Li, 6 La and 1 B, edges with 3 B, and corners with 9 La and 1 B. Through its 4 O, B shares a face with 1 La, edges with 6 La, and corners with 3 Li and 1 La.", "The formation energy is relative to bcc Li, double hcp La, α-rhombohedral B and O₂ molecules.", "No moments survive from a start with parallel spins.", "The band gap is indirect, from K to Γ. The least direct gap lies at Γ."]}, "run_times": {"relaxation_and_ground_state": ["The learned potential PET-MAD, first guess at the structure, which DFT may not use (14 atoms): 14 s on 4 vCPUs (AMD EPYC).", "r²SCAN single point, 2 runs (14 atoms): 17 s (72 k-points, spin-polarised) and 21 s (288 k-points) on 4 vCPUs (Intel Xeon).", "r²SCAN relaxation (14 atoms, 72 k-points, 7 steps): 25 s on 4 vCPUs (Intel Xeon).", "r²SCAN single point with band energies, 2 runs (14 atoms, 72 k-points): 9 s (bands at 16 k-points) and 32 s (bands at 79 k-points) on 4 vCPUs (Intel Xeon).", "Together these used 7.9 vCPU-minutes."]}}